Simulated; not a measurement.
{"formula": "SrHf(BO3)2", "space_group": "R-3", "property": "orbital make-up of the electronic states", "method": {"name": "r²SCAN, with Löwdin's projections of the states", "program": "our DFT code", "known_error": "In our tests on 61 crystals, our DFT code and VASP agreed within 0.05 eV on a centre and 1 point on a share nine times in ten, but another choice of orbitals often changes a share by 10 to 60% of itself, and typically moves a centre by 0.1 eV, or by 0.3 for an early metal's d and 0.7 for a metal's p."}, "notes": ["Our DFT code projects the states on free atoms' orbitals, made orthogonal by Löwdin's method, and our own script averages over energy, so counts and shares are approximate.", "A shell's centre is the mean energy of the middle 80% of its filled states, over all its element's atoms, and its marks are the means around their 10% and 90% points. Its count includes its share of the bonds, so a formally empty shell has one too.", "What a shell has below the lowest energy that is counted, as in the 2s bands of N, O and F, is left out, so its count can be short.", "Energies are from the valence-band top, and states are counted down to −12 eV. A shell may have gaps between its marks, so its centre is a mean and needn't be a level. Weight in a distant band can pull a mark far out, and the centre too.", "The shares of the highest filled and the lowest empty state are means over any states that are degenerate with them. Those within 0.3 eV can differ, since a flatter band nearby can outweigh that state.", "The rest of the states lies in shells that aren't named, such as most elements' outer s, or in no orbital, as between the atoms. Most metals' empty p shells aren't projected on, so their neighbours' counts and shares take in part of that weight.", "The empty d shell of Sr is projected on for the shares, and not for the counts.", "The d shell of Sr is wide enough to take in part of the neighbours' states, so its weight in the filled states can be too high.", "These states are calculated without spin–orbit coupling, which would split Hf 5d.", "The remaining notes are on the crystal's structure and ground state.", "The gap in r²SCAN is typically 20 to 30% too narrow, by our tests."], "values": {"filled_shells": {"Hf 5d": {"electrons_per_atom": 1.7, "centre_eV": -3.49, "lower_mark_eV": -6.0, "upper_mark_eV": -1.1}, "B 2p": {"electrons_per_atom": 1.0, "centre_eV": -4.2, "lower_mark_eV": -5.2, "upper_mark_eV": -2.8}, "O 2p": {"electrons_per_atom": 5.0, "centre_eV": -2.49, "lower_mark_eV": -5.4, "upper_mark_eV": -0.5}}, "shares_within_0.3_eV_of_the_valence_band_top_percent": {"O 2p": 95, "Hf 5d": 1, "Sr 4d": 1, "the rest": 2}, "shares_within_0.3_eV_of_the_conduction_band_bottom_percent": {"Hf 5d": 71, "B 2p": 11, "O 2p": 8, "Sr 4d": 5, "the rest": 5}, "shares_of_the_highest_filled_state_percent": {"O 2p": 98, "the rest": 2}, "shares_of_the_lowest_empty_state_percent": {"Hf 5d": 67, "B 2p": 27, "O 2p": 4, "the rest": 2}}, "structure": {"cell": {"a": 5.033, "c": 16.597}, "sites": [["Sr", "3a", 0, 0, 0], ["Hf", "3b", 0, 0, 0.5], ["B", "6c", 0, 0, 0.2395], ["O", "18f", 0.0361, 0.4272, 0.9075]], "relaxed_in": "r²SCAN", "starting_structure": "a calculated one, made by putting other elements into a structure from the Materials Project or the Crystallography Open Database and relaxing it with the learned potential PET-OMat"}, "ground_state": {"method": "r²SCAN", "program": "our DFT code", "energy_above_hull_meV_per_atom": 0, "magnetic_order": "none"}, "run_times": {"this_property": ["Our DFT code, r²SCAN single point with density of states, 2 runs (10 atoms, 6×6×6 k-mesh, 13×13×13 k-mesh for the density of states): 11 to 15 s each on 16 vCPUs (AMD EPYC).", "Of these, the runs added for the analysis of the shells (methods run: r²SCAN) used 4.0 vCPU-minutes.", "Of these, the runs added for the analysis of the band edges (methods run: r²SCAN) used 2.9 vCPU-minutes.", "A calculation may also rest on runs that weren't added for it."]}}